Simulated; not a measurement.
{"formula": "AcCrO4Br", "space_group": "C2/m", "property": "Bader charges", "method": {"name": "r²SCAN, with Bader's analysis of the density", "program": "our DFT code", "known_error": "In our tests on over 100 crystals, our DFT code's and VASP's mean charges of an element differed by 0.01 e in the median, and by about 0.3 e at most, in perchlorates, where our DFT code's match a calculation with all the electrons."}, "notes": ["Sites are numbered by element in the order of the structure's list, and are given only where an element's atoms differ by 0.05 e or more.", "A Bader charge is not an oxidation state: in a salt it's usually smaller, and in an alloy it also counts how the atoms share the space.", "Our own script averages the atoms' charges, and gives any maximum of the density on a bond between two like atoms of a non-metal or metalloid to those atoms.", "The values leave out spin–orbit coupling.", "The remaining notes are on the crystal's structure and ground state.", "The gap in r²SCAN is typically 20 to 30% too narrow, by our tests."], "values": {"mean_charges_e": {"Cr": 2.22, "Ac": 2.37, "Br": -0.71, "O": -0.97}, "charges_of_unlike_sites_e": {"O1": -0.9, "O2": -0.92, "O3": -1.04}, "mean_basin_volumes_Å3": {"Cr": 7.2, "Ac": 22.5, "Br": 38.3, "O": 17.2}}, "structure": {"cell": {"a": 10.743, "b": 7.556, "c": 7.072, "beta": 103.22}, "sites": [["Cr", "4i", 0.135, 0, 0.256], ["Ac", "4i", 0.2637, 0, 0.8557], ["Br", "4i", 0.471, 0, 0.2458], ["O", "4i", 0.0178, 0, 0.7632], ["O", "4i", 0.2076, 0, 0.4838], ["O", "8j", 0.1776, 0.1724, 0.1383]], "relaxed_in": "r²SCAN", "starting_structure": "a calculated one from the Alexandria database"}, "ground_state": {"method": "r²SCAN", "program": "our DFT code", "energy_above_hull_meV_per_atom": 0, "magnetic_order": "none"}, "notes_on_the_results": {"notes": ["The basins leave out 2% of the cell, where the density is under 0.001 electrons per bohr³."]}, "run_times": {"this_property": ["Our DFT code, r²SCAN single point with Bader charges (14 atoms, 144 k-points): 66 s on 4 vCPUs (Intel Xeon)."]}}